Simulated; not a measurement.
{"formula": "KCoF3", "space_group": "Pm-3m", "property": "the optical frequencies, with the atoms that move in each", "method": {"name": "lattice dynamics at Γ, starting from the crystal as relaxed in revPBE+D3", "program": "our DFT code", "run_in": "revPBE+D3", "as_run": ["Our DFT code calculated the vibrations at Γ by perturbation theory in revPBE+D3, for the relaxed crystal, in its magnetic order and averaged over that order's domains."], "in_general": "The harmonic frequencies at the zone centre of the primitive cell are calculated in the ground state's own method and magnetic order, for a metal or an insulator. They leave out the longitudinal shift, anharmonicity and the rest of the zone, so they can't show that a crystal is stable. Against 15 or more crystals' measurements, r²SCAN's and HSE06's highest frequency was typically 2 or 3% off, more if soft. Our DFT code gives the force constants, or VASP the forces on displaced atoms, from which our own scripts take them. The scripts impose the crystal's symmetry and the acoustic sum rule, and find the modes."}, "notes": ["Our DFT code calculated the vibrations at Γ by perturbation theory in revPBE+D3, for the relaxed crystal, in its magnetic order and averaged over that order's domains."], "values": {"lowest_optical_vibration_at_Γ_in_cm⁻¹": 123, "highest_vibration_at_Γ_without_the_longitudinal_shift_in_cm⁻¹": 381}, "structure": {"cell": {"a": 4.123}, "sites": [["K", "1a", 0, 0, 0], ["Co", "1b", 0.5, 0.5, 0.5], ["F", "3c", 0, 0.5, 0.5]], "relaxed_in": "revPBE+D3", "starting_structure": "a measured one from the Crystallography Open Database"}, "notes_on_the_results": {"notes": ["Optical vibrations at Γ in cm⁻¹, each with the element that has the largest share of its kinetic energy: 123 (×3, 75% K), 163 (×3, 100% F), 206 (×3, 63% F), 381 (×3, 87% F). In a polar crystal these are the transverse frequencies.", "Each element's frequency in cm⁻¹, if one of its atoms moved in every primitive cell, all in step, with the other atoms held, as a root mean square over sites and directions: K 107, Co 189 and F 246. The root mean square of all the frequencies at Γ, with the three acoustic ones as zero, is 214 cm⁻¹."]}, "run_times": {"this_calculation": ["Our DFT code, revPBE+D3 DFPT Γ-point phonons with their ground state (10 atoms, 196 k-points, spin-polarised): 1.8 min on 16 vCPUs (AMD EPYC)."]}}